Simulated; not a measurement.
{"formula": "Y6Sn2BiTe3", "space_group": "C2/m", "property": "plasma frequency and Fermi velocity", "method": {"name": "r²SCAN+rVV10", "program": "The DFT code and BoltzTraP2 26.3.1", "known_error": "In our tests on 28 metals, its plasma frequencies missed the measured ones by 13% in the median and were mostly too high, most of all in the magnets Fe and FeSn, at 1.7 and 2.6 times the measured."}, "notes": ["BoltzTraP2 interpolated the bands from 4057 irreducible k-points. The sums over the Fermi surface are at 300 K, without spin–orbit coupling. The plasma frequency is Drude's, unscreened. All electrons are taken to have one mean free path λ, which isn't calculated. Correlations that make electrons heavier are left out."], "values": {"plasma_frequency_eV": 2.99, "rms_fermi_velocity_1e5_m_per_s": 7.06, "resistivity_times_mean_free_path_1e-16_ohm_m2": 39.3, "lowest_plasma_frequency_eV": 2.87, "highest_plasma_frequency_eV": 3.08, "resistivity_times_mean_free_path_along_best_axis_1e-16_ohm_m2": 36.7, "resistivity_times_mean_free_path_along_worst_axis_1e-16_ohm_m2": 43.6}, "structure": {"cell": {"a": 19.141, "b": 4.39, "c": 8.785, "beta": 103.16}, "sites": [["Y", "4i", 0.1669, 0, 0.0959], ["Y", "4i", 0.1702, 0, 0.5753], ["Y", "4i", 0.4946, 0, 0.7501], ["Sn", "4i", 0.3332, 0, 0.6665], ["Bi", "2a", 0, 0, 0], ["Te", "2c", 0, 0, 0.5], ["Te", "4i", 0.3353, 0, 0.1661]], "relaxed_in": "r²SCAN+rVV10", "starting_structure": "a calculated one from the Alexandria database"}, "ground_state": {"method": "r²SCAN+rVV10", "program": "dft", "energy_above_hull_meV_per_atom": 3, "magnetic_order": "none"}, "notes_on_the_results": {"notes": ["The plasma frequency is 3.08 eV along b, 3.02 at 8° from the normal to the ab plane and 2.87 at 8° from a, with a root mean square of 2.99. On their own k-mesh, these sums have 0.21 states per eV and atom at the Fermi level.", "The resistivity times λ is 36.7 × 10⁻¹⁶ Ω m² along b, 38.3 at 7° from the normal to the ab plane and 43.6 at 7° from a, with a harmonic mean of 39.3."]}, "run_times": {"this_property": ["r²SCAN+rVV10 single point with band energies, 11 runs (12 atoms, 144 k-points): from 13 s (bands at 69 k-points) to 83 s (bands at 1,352 k-points) on 16 vCPUs (AMD EPYC), summing to 8.0 min.", "BoltzTraP2, band interpolation and Boltzmann transport, 4 runs (12 atoms, 5 bands): from 7 s (69 irreducible k-points) to 12 s (1,171 irreducible k-points) on 4 vCPUs (AMD EPYC), summing to 34 s.", "BoltzTraP2, band interpolation and Boltzmann transport (12 atoms, 5 bands, 4,057 irreducible k-points): 40 s on 32 vCPUs (Intel Xeon).", "Together these used 2.5 vCPU-hours."]}}